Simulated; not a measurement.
{"formula": "C30H18N6", "space_group": "P-1", "property": "electric field gradients and quadrupole couplings", "method": {"name": "r²SCAN+rVV10", "program": "dft", "known_error": "In our tests on 74 crystals, 83 quadrupole couplings of various elements lay typically 10% from the measured ones, and within 25% four times in five, though small ones can be far off."}, "notes": ["The gradients are for atoms at rest. Vzz is the tensor's principal value of largest size. A coupling is the size of eQVzz/h, for the isotope's tabulated quadrupole moment Q (Stone, IAEA, INDC(NDS)-0833, 2021). A site's number counts its element's sites in the structure's order.", "Our tests had no ²H, and no ¹⁴N in a molecule. Where water or a CH₃, NH₃ or NH₄ group turns, a measured coupling is an average, and can be far smaller.", "The remaining notes are on the crystal's structure and ground state.", "In a crystal of molecules, the gap in r²SCAN+rVV10 was typically 35 to 45% narrower than by G₀W₀ in our tests."], "values": {"sites": {"C1": {"Vzz_1e21_V_per_m2": 2.91, "asymmetry": 0.16}, "C2": {"Vzz_1e21_V_per_m2": 2.72, "asymmetry": 0.36}, "C3": {"Vzz_1e21_V_per_m2": -3.27, "asymmetry": 0.08}, "C4": {"Vzz_1e21_V_per_m2": 2.87, "asymmetry": 0.1}, "C5": {"Vzz_1e21_V_per_m2": -2.46, "asymmetry": 0.2}, "C6": {"Vzz_1e21_V_per_m2": 2.84, "asymmetry": 0.04}, "C7": {"Vzz_1e21_V_per_m2": 3.04, "asymmetry": 0.32}, "C8": {"Vzz_1e21_V_per_m2": -2.27, "asymmetry": 0.77}, "C9": {"Vzz_1e21_V_per_m2": 3.15, "asymmetry": 0.21}, "C10": {"Vzz_1e21_V_per_m2": 2.71, "asymmetry": 0.18}, "C11": {"Vzz_1e21_V_per_m2": 2.69, "asymmetry": 0.6}, "C12": {"Vzz_1e21_V_per_m2": -3.3, "asymmetry": 0.03}, "C13": {"Vzz_1e21_V_per_m2": 3.26, "asymmetry": 0.18}, "C14": {"Vzz_1e21_V_per_m2": 2.84, "asymmetry": 0.35}, "C15": {"Vzz_1e21_V_per_m2": 2.7, "asymmetry": 0.6}, "H1": {"Vzz_1e21_V_per_m2": 2.81, "asymmetry": 0.09, "isotope": "2H", "quadrupole_coupling_size_MHz": 0.194, "highest_NQR_line_MHz": 0.15}, "H2": {"Vzz_1e21_V_per_m2": 2.74, "asymmetry": 0.06, "isotope": "2H", "quadrupole_coupling_size_MHz": 0.189, "highest_NQR_line_MHz": 0.144}, "H3": {"Vzz_1e21_V_per_m2": 2.85, "asymmetry": 0.06, "isotope": "2H", "quadrupole_coupling_size_MHz": 0.197, "highest_NQR_line_MHz": 0.15}, "H4": {"Vzz_1e21_V_per_m2": 2.93, "asymmetry": 0.07, "isotope": "2H", "quadrupole_coupling_size_MHz": 0.203, "highest_NQR_line_MHz": 0.156}, "H5": {"Vzz_1e21_V_per_m2": 2.42, "asymmetry": 0.04, "isotope": "2H", "quadrupole_coupling_size_MHz": 0.167, "highest_NQR_line_MHz": 0.127}, "H6": {"Vzz_1e21_V_per_m2": 2.92, "asymmetry": 0.09, "isotope": "2H", "quadrupole_coupling_size_MHz": 0.202, "highest_NQR_line_MHz": 0.156}, "H7": {"Vzz_1e21_V_per_m2": 2.88, "asymmetry": 0.04, "isotope": "2H", "quadrupole_coupling_size_MHz": 0.199, "highest_NQR_line_MHz": 0.151}, "H8": {"Vzz_1e21_V_per_m2": 2.85, "asymmetry": 0.08, "isotope": "2H", "quadrupole_coupling_size_MHz": 0.197, "highest_NQR_line_MHz": 0.152}, "H9": {"Vzz_1e21_V_per_m2": 2.81, "asymmetry": 0.05, "isotope": "2H", "quadrupole_coupling_size_MHz": 0.194, "highest_NQR_line_MHz": 0.148}, "N1": {"Vzz_1e21_V_per_m2": -8.26, "asymmetry": 0.09, "Vzz_axis": "towards a neighbouring C", "isotope": "14N", "quadrupole_coupling_size_MHz": 4.08, "highest_NQR_line_MHz": 3.15}, "N2": {"Vzz_1e21_V_per_m2": -9.69, "asymmetry": 0.39, "Vzz_axis": "at 58° to its shortest bond (to C)", "isotope": "14N", "quadrupole_coupling_size_MHz": 4.79, "highest_NQR_line_MHz": 4.06}, "N3": {"Vzz_1e21_V_per_m2": -8.37, "asymmetry": 0.1, "Vzz_axis": "towards a neighbouring C", "isotope": "14N", "quadrupole_coupling_size_MHz": 4.14, "highest_NQR_line_MHz": 3.21}}}, "structure": {"cell": {"a": 6.981, "b": 6.957, "c": 12.441, "alpha": 77.36, "beta": 90.16, "gamma": 64.48}, "sites": [["C", "2i", 0.0167, 0.4942, 0.249], ["C", "2i", 0.0336, 0.5096, 0.9436], ["C", "2i", 0.0461, 0.7084, 0.5268], ["C", "2i", 0.0778, 0.5121, 0.1432], ["C", "2i", 0.1588, 0.5473, 0.7286], ["C", "2i", 0.2102, 0.5504, 0.919], ["C", "2i", 0.2118, 0.9465, 0.1419], ["C", "2i", 0.2248, 0.5585, 0.6116], ["C", "2i", 0.2448, 0.9431, 0.2509], ["C", "2i", 0.2727, 0.5689, 0.813], ["C", "2i", 0.3568, 0.9727, 0.0668], ["C", "2i", 0.4026, 0.6152, 0.5952], ["C", "2i", 0.4215, 0.9684, 0.2905], ["C", "2i", 0.4356, 0.006, 0.7793], ["C", "2i", 0.4635, 0.0018, 0.8931], ["H", "2i", 0.1079, 0.5096, 0.3144], ["H", "2i", 0.0731, 0.9355, 0.1097], ["H", "2i", 0.1328, 0.9249, 0.3077], ["H", "2i", 0.2157, 0.5433, 0.1292], ["H", "2i", 0.279, 0.3948, 0.5948], ["H", "2i", 0.2998, 0.5738, 0.9818], ["H", "2i", 0.2983, 0.99, 0.7498], ["H", "2i", 0.4094, 0.602, 0.7967], ["H", "2i", 0.4416, 0.9705, 0.3767], ["N", "2i", 0.0949, 0.178, 0.5405], ["N", "2i", 0.3231, 0.9749, 0.9605], ["N", "2i", 0.4538, 0.3452, 0.4181]], "relaxed_in": "r²SCAN+rVV10", "starting_structure": "a measured one from the Crystallography Open Database"}, "ground_state": {"method": "r²SCAN+rVV10", "program": "dft", "energy_above_hull_meV_per_atom": 278, "magnetic_order": "none"}, "notes_on_the_results": {"notes": ["By Löwdin's projections, N1's p orbital along the axis of Vzz holds 1.49 electrons, and the two across it 1.10 each on average; N2's p orbital along the axis of Vzz holds 1.61 electrons, and the two across it 1.13 each on average; N3's p orbital along the axis of Vzz holds 1.49 electrons, and the two across it 1.10 each on average. These counts move charge from anions to cations, so they compare only between sites with like neighbours, and to about 0.03 electron. In our tests such counts followed large changes of a gradient, but not always those of about 10%.", "The remaining notes are on the crystal's structure and ground state.", "Its volume ends 8% smaller than in the measured structure from which it began. The calculation leaves out thermal and zero-point expansion."]}, "run_times": {"this_property": ["r²SCAN+rVV10 single point with electric field gradients (54 atoms, 90 k-points): 38 s on 16 vCPUs (Intel Xeon).", "r²SCAN+rVV10 single point (54 atoms, 90 k-points): 69 s on 16 vCPUs (Intel Xeon).", "Together these used 29 vCPU-minutes."]}}